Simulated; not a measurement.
{"formula": "Hf2Ge", "space_group": "I4/mcm", "property": "relaxed structure and formation energy", "method": {"name": "r²SCAN", "program": "dft", "known_error": "On alloys and other crystals with few anions or none in our tests, it missed measured formation enthalpies by 0.05 eV per atom and volumes by 1.5% on average."}, "notes": ["A learned potential took the relaxation's first steps, and DFT finished it. No distortion of lower symmetry was looked for, except any that an order of spins or orbitals brings, so the crystal may be unstable against one.", "The values with spin–orbit coupling rest on a further run, with no atom moved. All the others leave it out.", "The hull is built from a list of measured and predicted phases of these elements, in the same method. Most of those were relaxed by a learned potential and then loosely by DFT, which in a few left the potential's cell as it was.", "In our tests the cohesive energies of 22 transition metals missed by 0.4 eV per atom on average, and a compound carries its elements' errors in proportion.", "The states at the Fermi level are averaged over about 0.1 eV.", "The formation energy is relative to hcp Hf and diamond Ge.", "The relaxed crystal is itself among the listed phases, one from the Materials Project."], "caution": "Some of these results are doubtful; see the notes after them.", "structure": {"cell": {"a": 6.606, "c": 5.278}, "sites": [["Hf", "8h", 0.1552, 0.6552, 0], ["Ge", "4a", 0, 0, 0.25]], "relaxed_in": "r²SCAN", "before_relaxation": {"source": "a calculated one from the Materials Project", "space_group": "I4/mcm", "cell": {"a": 6.581, "c": 5.293}, "sites": [["Hf", "8h", 0.1558, 0.6558, 0], ["Ge", "4a", 0, 0, 0.25]]}}, "values": {"formation_energy_eV_per_atom": -0.718, "energy_above_hull_meV_per_atom": 0, "cohesive_energy_eV_per_atom": 6.25, "band_gap_eV": 0.0, "states_at_fermi_level_per_eV_per_atom": 0.37, "unenhanced_sommerfeld_coefficient_mJ_per_K2_per_mol_of_atoms": 0.86, "density_g_per_cm3": 12.39, "volume_Å3_per_atom": 19.19, "magnetic_order": "none", "formation_energy_with_spin_orbit_eV_per_atom": -0.719, "band_gap_with_spin_orbit_eV": 0.0, "states_at_fermi_level_with_spin_orbit_per_eV_per_atom": 0.37, "dimensions_of_bonding": 3, "is_polar": false, "nearest_neighbours_Å": {"Ge–Ge": 2.64, "Hf–Ge": 2.83}, "neighbours": {"Hf": "4 Ge at 2.83 Å and 11 Hf at 2.90 to 3.53 Å", "Ge": "2 Ge at 2.64 Å and 8 Hf at 2.83 Å"}, "lowest_mixture_of_other_formulas": [{"formula": "Hf5Ge3", "space_group": "P6_3/mcm", "share_of_atoms": 0.667, "formation_energy_eV_per_atom": -0.736, "structure_is_from": "the Materials Project"}, {"formula": "Hf3Ge", "space_group": "P4_2/n", "share_of_atoms": 0.333, "formation_energy_eV_per_atom": -0.519, "structure_is_from": "the Materials Project"}], "energy_above_that_mixture_meV_per_atom": -55}, "measured": ["The measured hardness is 9 GPa, a Vickers hardness, by indentation, on a polycrystal (Seropegin et al., Vestnik Moskovskogo Universiteta, Seriya 2: Khimiya, 1999).", "Measured: band gap 0 eV (metallic, no gap)."], "notes_on_the_results": {"notes": ["Learned potentials relaxed some other structures of this formula and put them higher, and DFT didn't calculate them, so one may still be lower.", "No lower state came from starting with parallel spins."]}, "run_times": {"relaxation_and_ground_state": ["r²SCAN single point, 5 runs (6 atoms): from 9 s (7×7×7 k-mesh, light settings) to 62 s (7×7×7 k-mesh, spin-polarised, light settings) on 4 vCPUs, summing to 1.8 min.", "r²SCAN relaxation (6 atoms, 7×7×7 k-mesh, 5 steps): 52 s on 4 vCPUs (AMD EPYC).", "r²SCAN relaxation (6 atoms, 768 k-points, 5 steps): 24 s on 16 vCPUs (AMD EPYC).", "r²SCAN single point with band energies (6 atoms, 360 k-points, bands at 216 k-points): 17 s on 4 vCPUs (AMD EPYC).", "r²SCAN single point with density of states (6 atoms, 6×6×6 k-mesh, 12×12×12 k-mesh for the density of states): 14 s on 4 vCPUs (AMD EPYC).", "r²SCAN+SOC single point with density of states (6 atoms, 6×6×6 k-mesh, 12×12×12 k-mesh for the density of states): 50 s on 16 vCPUs (AMD EPYC).", "Together these used 32 vCPU-minutes."]}}